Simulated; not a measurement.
{"formula": "Ba3Ga4Al2", "space_group": "C2/m", "property": "optical response and colour of a metal", "method": {"name": "r²SCAN", "program": "dft", "known_error": "In our tests on 21 metals, its reflectance near 633 nm missed the measured one by 4 percentage points in the median, but by 19 to 28 in copper, TiN and AuAl₂, and in an earlier test by 38 in VN."}, "notes": ["The spectrum is that of independent particles, without local fields or spin–orbit coupling. The free electrons' damping isn't calculated, but taken as 0.1 eV. The transitions between bands are smeared by 0.1 eV, and their lifetimes, which would smooth peaks and dips, are left out.", "A reflectance is a flat surface's at normal incidence, and the colour is that of its mirror reflection in daylight. They and ε are means over polarisations. The film is free-standing and has that mean ε, and the sunlight is AM1.5G. The sphere is far smaller than the wavelength, and a value for a range is a mean over photon energy.", "The lowest plasmon is taken as the first energy at which ε₁ rises through zero with an ε₂ under 2, or under 5 if that zero is sharp. The strongest peak of energy loss can lie far higher. Over 8 eV ε₁ often grazes zero, so the plasmon can be many eV wide, and another zero could have counted. Its energy hasn't been tested against measurement."], "values": {"unscreened_plasma_energy_of_free_electrons_eV": 2.76, "least_unscreened_plasma_energy_over_polarisations_eV": 1.7, "polarisation_of_plasmon_and_onset": "in the direction in which the crystal conducts best", "lowest_plasmon_eV": 10.6, "interband_onset_eV": null, "reflectance_percent": {"450 nm": 51, "550 nm": 46, "633 nm": 47, "650 nm": 47}, "permittivity_at_633_nm": {"ε1": 4.3, "ε2": 16}, "interband_ε2": {"0.5 eV": 37, "0.75 eV": 20, "1 eV": 18, "1.25 eV": 19, "1.5 eV": 16, "2 eV": 16, "3 eV": 14, "5 eV": 5.8}, "colour_CIELAB": {"L*": 74, "a*": 1, "b*": -4, "C*": 5}, "sunlight_absorbed_by_an_opaque_piece_percent": 51, "daylight_through_a_10_nm_film_percent": 28, "width_of_hyperbolic_range_eV": 0.0, "absorption_of_a_small_sphere_in_water_um2_per_um3": {"400 to 700 nm": 14, "700 to 1350 nm": 6.1}, "mean_interband_ε2_from_800_to_2500_nm": 20}, "structure": {"cell": {"a": 13.027, "b": 4.395, "c": 9.533, "beta": 111.23}, "sites": [["Ba", "2a", 0, 0, 0], ["Ba", "4i", 0.3978, 0, 0.3266], ["Ga", "4i", 0.1489, 0, 0.4264], ["Ga", "4i", 0.268, 0, 0.9458], ["Al", "4i", 0.3135, 0, 0.6969]], "relaxed_in": "r²SCAN", "starting_structure": "a calculated one from the Alexandria database"}, "ground_state": {"method": "r²SCAN", "program": "dft", "energy_above_hull_meV_per_atom": 32, "magnetic_order": "none"}, "notes_on_the_results": {"notes": ["The free electrons' plasma energy is 2.76 eV (3.6 along b, 2.6 at 15° from c and 1.7 at 36° from a). The plasmon is given for light polarised in the direction in which the crystal conducts best. That polarisation's ε₁ first rises through zero at 0.95 eV, but with an ε₂ of 20 that is too damped to count as a plasmon. The lowest zero that is sharp, or has little loss, is the plasmon at 10.60 eV.", "For light polarised in the direction in which the crystal conducts best, the ε₂ of the transitions between bands is already over 1 at 0.3 eV, the lowest energy that is looked at, so no onset is given. A clear window, in which it stays under 1 just above the plasmon, is looked for only where the plasmon lies under 5 eV.", "At 633 nm, by axis, ε is −0.05 + 19i along b, 4.4 + 16i at 11° from c and 8.7 + 13i at 32° from a. Depending on the polarisation, the reflectance runs from 41 to 53%, a contrast of 12 points.", "The absorption of a small sphere of it in water has no strong, clear peak between 0.5 and 5 eV, but rises to 96 μm² per μm³ by 5 eV. The sphere's plasmon needs ε₁ near −3.5 and a small ε₂.", "From 2.47 eV to 3.65 eV, ε₁ is negative for one polarisation and positive for another, and that is the widest of several such stretches. But to count as hyperbolic it has to be larger in size than ε₂ in both, and no such range is 0.05 eV wide. Within that stretch it comes nearest at 2.77 eV, where ε is −6.9 + 16i along b and 5.9 + 14i nearly perpendicular to the bc plane."]}, "run_times": {"this_property": ["r²SCAN single point with independent-particle optics (9 atoms, 240 k-points, 120-point k-mesh for the optics, 130 bands, k·p interpolation between the k-points): 2.0 min on 4 vCPUs (AMD EPYC)."]}}